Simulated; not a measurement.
{"formula": "Ag2InSnSe4", "space_group": "Pmn2_1", "property": "orbital make-up of the electronic states", "method": {"name": "r²SCAN+rVV10, with Löwdin's projections of the states", "program": "our DFT code", "known_error": "In our tests on 61 crystals, our DFT code and VASP agreed within 0.05 eV on a centre and 1 point on a share nine times in ten, but another choice of orbitals often changes a share by 10 to 60% of itself, and typically moves a centre by 0.1 eV, or by 0.3 for an early metal's d and 0.7 for a metal's p."}, "notes": ["Our DFT code projects the states on free atoms' orbitals, made orthogonal by Löwdin's method, and our own script averages over energy, so counts and shares are approximate.", "A shell's centre is the mean energy of the middle 80% of its filled states, over all its element's atoms, and its marks are the means around their 10% and 90% points. Its count includes its share of the bonds, so a formally empty shell has one too.", "Energies are from the Fermi level, and states are counted down to −12 eV, or −17 for In 5s, In 5p, Sn 5s, Sn 5p and Se 4p. A shell may have gaps between its marks, so its centre is a mean and needn't be a level. Weight in a distant band can pull a mark far out, and the centre too.", "Densities of states are of both spins, and are converged to about 5%, except beside narrow peaks and in dips. Those at the Fermi level are averaged over about 0.1 eV, so beside a steep edge they take in its tail.", "The rest of the states lies in shells that aren't named, such as most elements' outer s, or in no orbital, as between the atoms. Most metals' empty p shells aren't projected on, so their neighbours' counts and shares take in part of that weight.", "These states are calculated without spin–orbit coupling, which would split In 5p, Se 4p and Sn 5p."], "values": {"filled_shells": {"Ag 4d": {"electrons_per_atom": 9.8, "centre_eV": -3.91, "lower_mark_eV": -4.9, "upper_mark_eV": -2.1}, "In 5s": {"electrons_per_atom": 1.1, "centre_eV": -6.86, "lower_mark_eV": -13.4, "upper_mark_eV": -3.0}, "In 5p": {"electrons_per_atom": 1.6, "centre_eV": null, "lower_mark_eV": null, "upper_mark_eV": -1.6}, "Sn 5s": {"electrons_per_atom": 1.6, "centre_eV": -7.26, "lower_mark_eV": -11.8, "upper_mark_eV": -1.1}, "Sn 5p": {"electrons_per_atom": 1.9, "centre_eV": null, "lower_mark_eV": null, "upper_mark_eV": -1.9}, "Se 4p": {"electrons_per_atom": 4.6, "centre_eV": -3.47, "lower_mark_eV": -5.9, "upper_mark_eV": -1.3}}, "states_at_the_fermi_level_per_eV_per_atom": 0.2, "mean_states_per_eV_per_atom_in_ranges_from_the_fermi_level": {"−1.5 to 0 eV": 0.38, "−0.3 to 0 eV": 0.26, "0 to 0.3 eV": 0.22, "0 to 1.5 eV": 0.15}, "shares_at_the_fermi_level_percent": {"Se 4p": 50, "Sn 5s": 21, "In 5p": 7, "Sn 5p": 7, "Ag 4d": 4, "In 5s": 3, "the rest": 7}, "states_at_the_fermi_level_per_eV_per_atom_of_its_element": {"Ag 4d": 0.029, "In 5s": 0.048, "In 5p": 0.12, "Sn 5s": 0.34, "Sn 5p": 0.12, "Se 4p": 0.2}}, "structure": {"cell": {"a": 9.107, "b": 7.207, "c": 6.85}, "sites": [["Ag", "4b", 0.2514, 0.1882, 0], ["In", "2a", 0, 0.6612, 0.0039], ["Sn", "2a", 0, 0.3101, 0.5178], ["Se", "2a", 0, 0.3208, 0.1295], ["Se", "2a", 0, 0.663, 0.6203], ["Se", "4b", 0.236, 0.8326, 0.1157]], "relaxed_in": "r²SCAN+rVV10", "starting_structure": "a calculated one from the Alexandria database"}, "ground_state": {"method": "r²SCAN+rVV10", "program": "our DFT code", "energy_above_hull_meV_per_atom": 89, "magnetic_order": "none"}, "notes_on_the_results": {"notes": ["Part of In 5p lies far down, among the s bands, which pull its lower mark down to −13.7 eV, and can pull its centre too, which comes out at −6.06 eV, so neither is given as a value.", "Part of Sn 5p lies far down, among the s bands, which pull its lower mark down to −13.6 eV, and can pull its centre too, which comes out at −5.11 eV, so neither is given as a value.", "Within 1.5 eV of the Fermi level the density of states, per eV and atom and averaged over about 0.1 eV, is highest (1.16) at −1.30 eV. It stays above half of that from −2.83 to −1.12 eV, which reaches beyond those 1.5 eV. Unaveraged, it is under 0.002, as in a gap or a very light band, from about +0.57 to +0.87 eV."]}, "run_times": {"this_property": ["Our DFT code, r²SCAN+rVV10 single point with density of states (16 atoms, 100 k-points, 720-point k-mesh for the density of states): 2.1 min on 16 vCPUs (AMD EPYC)."]}}